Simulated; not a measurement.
{"formula": "Pr2NCl3", "space_group": "Ibam", "property": "Seebeck coefficient against doping and temperature", "of": {"carriers": "electrons"}, "method": {"name": "Boltzmann equation at a constant relaxation time, on HSE06's bands without spin–orbit coupling, as our own script fitted them to its levels and r²SCAN's", "program": "Our DFT code and BoltzTraP2 26.3.1", "known_error": "In our only tests with gaps over 1 eV in r²SCAN, on three oxides and TiCoSb, whose gaps reach 2.2 eV, it fell short of all 14 measured coefficients, typically by a third. Those tests were with spin–orbit coupling."}, "notes": ["BoltzTraP2 interpolated the bands from 243 k-points that symmetry leaves distinct, and misses further points near the edges by about 2 meV.", "Each mass is that of one parabolic band with as many electrons and the same conductivity or Seebeck coefficient.", "The values without an axis are for grains of all orientations side by side.", "While one sign of carrier conducts, the coefficient depends on how the relaxation time changes with energy, and not on its length. The second set of values has scattering in proportion to the density of states, which in doped crystals missed measurements by more, nearly always falling short, and sometimes had the wrong sign.", "The highest power factor is sought among the dopings of 10¹⁷ to 10²¹ per cm³ that give the coefficient the carriers' own sign, and leave the Fermi level within 0.5 eV of the gap.", "Doping only moves the Fermi level in the static crystal's bands, which is crude at 10²¹ per cm³. Phonon drag and polarons are left out, and whether the crystal can be so doped or so heated isn't calculated.", "The remaining notes are on the crystal's structure and ground state.", "Pr is calculated as trivalent, with its 4f electrons held in the core, so their moment and levels are left out. Its PAW file is pslibrary's, regenerated with an added f projector that was set by agreement with VASP.", "The gap in r²SCAN is usually too narrow, but the 4f levels that are left out, above all Pr's and Tb's, can really lie inside a wide gap, and make the real one narrower still."], "caution": "Some of these results are doubtful; see the notes after them.", "structure": {"cell": {"a": 6.882, "b": 13.656, "c": 6.196}, "sites": [["Pr", "8j", 0.1769, 0.0933, 0], ["N", "4a", 0, 0, 0.25], ["Cl", "4b", 0.5, 0, 0.25], ["Cl", "8j", 0.1805, 0.7987, 0]], "relaxed_in": "r²SCAN", "starting_structure": "a calculated one from the Materials Project"}, "values": {"net_doping_per_cm3": [1e+18, 1e+19, 1e+20, 1e+21], "seebeck_coefficient_microvolt_per_K": {"300 K": [-606, -409, -221, -74], "600 K": [-699, -501, -305, -124], "900 K": [-743, -544, -347, -155]}, "seebeck_coefficient_with_scattering_by_density_of_states_microvolt_per_K": {"300 K": [-542, -345, -160, -53], "600 K": [-644, -446, -253, -92], "900 K": [-696, -498, -302, -119]}, "seebeck_coefficient_by_axis_microvolt_per_K": {"a": {"300 K": [-593, -395, -207, -68], "600 K": [-685, -487, -292, -115], "900 K": [-730, -531, -334, -144]}, "b": {"300 K": [-582, -384, -195, -61], "600 K": [-675, -477, -282, -111], "900 K": [-726, -527, -331, -146]}, "c": {"300 K": [-687, -488, -288, -88], "600 K": [-742, -544, -344, -143], "900 K": [-773, -574, -376, -176]}}, "conductivity_over_relaxation_time_1e18_per_ohm_m_s": {"300 K": [0.026, 0.26, 2.5, 22], "600 K": [0.023, 0.23, 2.3, 21], "900 K": [0.021, 0.21, 2.1, 19]}, "conductivity_over_relaxation_time_by_axis_1e18_per_ohm_m_s": {"a": {"300 K": [0.054, 0.54, 5.1, 39], "600 K": [0.044, 0.43, 4.2, 36], "900 K": [0.037, 0.37, 3.6, 32]}, "b": {"300 K": [0.011, 0.11, 1.0, 6.7], "600 K": [0.0081, 0.081, 0.78, 6.2], "900 K": [0.0066, 0.066, 0.65, 5.5]}, "c": {"300 K": [0.012, 0.13, 1.5, 22], "600 K": [0.018, 0.19, 1.9, 22], "900 K": [0.02, 0.2, 2.0, 20]}}, "fermi_level_above_the_conduction_band_bottom_eV": {"300 K": [-0.12, -0.06, 0.01, 0.13], "600 K": [-0.29, -0.17, -0.05, 0.12], "900 K": [-0.49, -0.31, -0.13, 0.09]}, "conductivity_mass_in_electron_masses": {"300 K": [1.1, 1.1, 1.1, 1.3], "600 K": [1.2, 1.2, 1.2, 1.3], "900 K": [1.3, 1.3, 1.3, 1.5]}, "seebeck_mass_in_electron_masses": {"300 K": [2.4, 2.4, 2.5, 2.5], "600 K": [2.5, 2.5, 2.5, 2.4], "900 K": [2.3, 2.3, 2.3, 2.1]}, "highest_power_factor_over_relaxation_time_1e10_W_per_m_K2_s": {"300 K": 15, "600 K": 35, "900 K": 47}, "doping_at_that_power_factor_per_cm3": {"300 K": 4e+20, "600 K": 6e+20, "900 K": 8e+20}, "seebeck_coefficient_at_that_power_factor_microvolt_per_K": {"300 K": -133, "600 K": -158, "900 K": -174}, "gap_of_these_bands_eV": 4.42}, "ground_state": {"method": "r²SCAN", "program": "our DFT code", "energy_above_hull_meV_per_atom": 0, "magnetic_order_without_4f_moments": "none"}, "notes_on_the_results": {"notes": ["The bands are r²SCAN's, corrected by a fit to HSE06's own levels at 54 k-points. Near the edges the fit misses a point that is left out of it by about 3 meV, on average.", "The bands have a gap of 4.42 eV, against a gap of 3.73 eV in r²SCAN. The 4f electrons of Pr are held in the core. That leaves out their moments, which would scatter the carriers, and their levels, which may lie in the gap and trap them.", "Within 0.3 eV of their bottom, the conduction bands have minima at Γ (one valley).", "These bands leave out spin–orbit coupling, which our DFT code can't give with the PAW files that we made to hold 4f in the core. It would change the coefficient wherever it splits or moves a band's edge. In VASP's r²SCAN, the bands have a gap of 3.72 eV with it, and a gap of 3.74 eV without."]}, "run_times": {"this_property": ["Our DFT code, r²SCAN single point with band energies, 4 runs (12 atoms, 32 k-points): from 12 s (bands at 2 k-points) to 22 s (bands at 30 k-points) on 4 vCPUs (Intel Xeon), summing to 63 s.", "Our DFT code, r²SCAN single point with band energies, 2 runs (12 atoms, 32 k-points): 7 s (bands at 129 k-points) and 15 s (bands at 98 k-points) on 16 vCPUs.", "Gaussian-process model of a hybrid's correction to the bands, 3 runs: 2 s each on 4 vCPUs (AMD EPYC), summing to 6 s.", "Our DFT code, HSE06 single point with band energies, 2 runs (12 atoms, 16 k-points, light settings): 2.3 min (bands at 20 k-points) and 2.5 min (bands at 28 k-points) on 16 vCPUs.", "BoltzTraP2, band interpolation and Boltzmann transport (12 atoms, 12 bands, 243 irreducible k-points): 6 s on 4 vCPUs (AMD EPYC).", "BoltzTraP2, band interpolation and search for valleys (12 atoms, 12 bands, 243 irreducible k-points): 3 s on 4 vCPUs (AMD EPYC).", "Together these used 88 vCPU-minutes."]}}